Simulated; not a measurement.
{"series": "A free film of hexagonal (P-3m1) La2O3 with (01-11) faces, 6 layers of cations thick, bare", "what_changes": "the strain", "about": "These values are gathered from the members' own records, and the series may have further members that aren't given here. A pair of members is compared in the methods that have both. The methods disagree on it if two put it in opposite orders, each by more than any stated margin, and it's otherwise too close to tell if one is within that margin. Signs are counted likewise. A percentage is null where the mean size is within the margin. Agreement between methods doesn't show that they're right.", "quantities": [{"quantity": "the mean surface energy of its two faces, in J/m²", "methods_and_checks": ["Single points, in VASP unless another code is named, on r²SCAN+rVV10 structures that the learned potential PET-MAD searched, at 0 K with static nuclei. One-shot HSE06 is HSE06's energy and levels on r²SCAN+rVV10's orbitals, without self-consistency. r²SCAN+rVV10's bare surface energies, as means over Wulff shapes, against 17 measured on oxides, nearly all by calorimetry on powders: 28% off on average (our mark is 25%), and 7 are too large in size; the changes between them are 79% off (mark 50%), and 37 of 49 go the right way. This missed our marks. The measurements disagree too: monoclinic ZrO2 has 3.45 J/m² by its heat of solution (Radha et al., 2009), and 1.93 by that of adsorbing water (Drazin and Castro, 2015). r²SCAN+rVV10's shifts of the outer atoms, against 18 from diffraction on TiO2, Al2O3, MgO and ZnO: 64% off on average (our mark is 40%), and 12 are too large in size; 16 of 18 have the right sign. This missed our marks. A search with twice the effort, from another seed, found a lower form, by over 0.02 J/m², in 0 of 40 bare films that keep their phase. The largest gain was 0.00 J/m², or 0% of their mean surface energy. The records give the forms so found, but a film with no such start may have missed as much."], "members": [{"member": "at -2% biaxial strain", "r²SCAN+rVV10": 0.905, "r²SCAN": 0.72, "PBEsol": 0.689, "LDA": 0.826, "one-shot HSE06": 0.639, "HSE06": 0.641}, {"member": "at its crystal's own lattice", "r²SCAN+rVV10": 0.932, "r²SCAN": 0.752, "PBEsol": 0.721, "LDA": 0.855, "one-shot HSE06": 0.674, "HSE06": 0.675}, {"member": "at +2% biaxial strain", "r²SCAN+rVV10": 0.96, "r²SCAN": 0.783, "PBEsol": 0.754, "LDA": 0.891, "one-shot HSE06": 0.71, "HSE06": 0.711}, {"member": "with its lattice free", "r²SCAN+rVV10": 0.907, "r²SCAN": 0.737, "PBEsol": 0.68, "LDA": 0.791, "one-shot HSE06": 0.651, "HSE06": 0.652}], "agreement": {"margin": 0.02, "all methods": {"on_each_member's_sign": {"agree": 4, "disagree": 0}, "on_each_pair's_order": {"agree": 4, "disagree": 0, "too_close_to_tell": 2}}, "r²SCAN against r²SCAN+rVV10": {"on_each_member's_sign": {"agree": 4, "disagree": 0}, "on_each_pair's_order": {"agree": 4, "disagree": 0, "too_close_to_tell": 2}, "mean_difference": -0.178, "mean_absolute_difference_as_percent_of_the_mean_size": 19.2, "mean_absolute_difference_in_changes_between_members_as_percent_of_their_mean_size": 25.3}, "PBEsol against r²SCAN+rVV10": {"on_each_member's_sign": {"agree": 4, "disagree": 0}, "on_each_pair's_order": {"agree": 5, "disagree": 0, "too_close_to_tell": 1}, "mean_difference": -0.215, "mean_absolute_difference_as_percent_of_the_mean_size": 23.2, "mean_absolute_difference_in_changes_between_members_as_percent_of_their_mean_size": 35.8}, "LDA against r²SCAN+rVV10": {"on_each_member's_sign": {"agree": 4, "disagree": 0}, "on_each_pair's_order": {"agree": 5, "disagree": 0, "too_close_to_tell": 1}, "mean_difference": -0.0853, "mean_absolute_difference_as_percent_of_the_mean_size": 9.2, "mean_absolute_difference_in_changes_between_members_as_percent_of_their_mean_size": 75.3}, "one-shot HSE06 against r²SCAN+rVV10": {"on_each_member's_sign": {"agree": 4, "disagree": 0}, "on_each_pair's_order": {"agree": 5, "disagree": 0, "too_close_to_tell": 1}, "mean_difference": -0.258, "mean_absolute_difference_as_percent_of_the_mean_size": 27.8, "mean_absolute_difference_in_changes_between_members_as_percent_of_their_mean_size": 26.3}, "HSE06 against r²SCAN+rVV10": {"on_each_member's_sign": {"agree": 4, "disagree": 0}, "on_each_pair's_order": {"agree": 5, "disagree": 0, "too_close_to_tell": 1}, "mean_difference": -0.256, "mean_absolute_difference_as_percent_of_the_mean_size": 27.7, "mean_absolute_difference_in_changes_between_members_as_percent_of_their_mean_size": 24.7}}}, {"quantity": "the film's energy over the compound's usual crystal, in meV per cation", "methods_and_checks": ["Single points, in VASP unless another code is named, on r²SCAN+rVV10 structures that the learned potential PET-MAD searched, at 0 K with static nuclei. One-shot HSE06 is HSE06's energy and levels on r²SCAN+rVV10's orbitals, without self-consistency. r²SCAN+rVV10's bare surface energies, as means over Wulff shapes, against 17 measured on oxides, nearly all by calorimetry on powders: 28% off on average (our mark is 25%), and 7 are too large in size; the changes between them are 79% off (mark 50%), and 37 of 49 go the right way. This missed our marks. The measurements disagree too: monoclinic ZrO2 has 3.45 J/m² by its heat of solution (Radha et al., 2009), and 1.93 by that of adsorbing water (Drazin and Castro, 2015). r²SCAN+rVV10's shifts of the outer atoms, against 18 from diffraction on TiO2, Al2O3, MgO and ZnO: 64% off on average (our mark is 40%), and 12 are too large in size; 16 of 18 have the right sign. This missed our marks. A search with twice the effort, from another seed, found a lower form, by over 0.02 J/m², in 0 of 40 bare films that keep their phase. The largest gain was 0.00 J/m², or 0% of their mean surface energy. The records give the forms so found, but a film with no such start may have missed as much."], "members": [{"member": "at -2% biaxial strain", "r²SCAN+rVV10": 260.5, "r²SCAN": 214.1, "PBEsol": 192.9, "LDA": 219.8, "one-shot HSE06": 189.0, "HSE06": 189.3}, {"member": "at its crystal's own lattice", "r²SCAN+rVV10": 265.3, "r²SCAN": 213.9, "PBEsol": 205.0, "LDA": 243.4, "one-shot HSE06": 191.7, "HSE06": 192.2}, {"member": "at +2% biaxial strain", "r²SCAN+rVV10": 294.8, "r²SCAN": 237.1, "PBEsol": 239.1, "LDA": 290.4, "one-shot HSE06": 216.0, "HSE06": 216.7}, {"member": "with its lattice free", "r²SCAN+rVV10": 258.1, "r²SCAN": 209.6, "PBEsol": 193.6, "LDA": 225.2, "one-shot HSE06": 185.2, "HSE06": 185.6}], "agreement": {"margin": 3.0, "all methods": {"on_each_member's_sign": {"agree": 4, "disagree": 0}, "on_each_pair's_order": {"agree": 4, "disagree": 1, "too_close_to_tell": 1}}, "r²SCAN against r²SCAN+rVV10": {"on_each_member's_sign": {"agree": 4, "disagree": 0}, "on_each_pair's_order": {"agree": 4, "disagree": 0, "too_close_to_tell": 2}, "mean_difference": -51.0, "mean_absolute_difference_as_percent_of_the_mean_size": 18.9, "mean_absolute_difference_in_changes_between_members_as_percent_of_their_mean_size": 32.0}, "PBEsol against r²SCAN+rVV10": {"on_each_member's_sign": {"agree": 4, "disagree": 0}, "on_each_pair's_order": {"agree": 5, "disagree": 0, "too_close_to_tell": 1}, "mean_difference": -62.0, "mean_absolute_difference_as_percent_of_the_mean_size": 23.0, "mean_absolute_difference_in_changes_between_members_as_percent_of_their_mean_size": 34.7}, "LDA against r²SCAN+rVV10": {"on_each_member's_sign": {"agree": 4, "disagree": 0}, "on_each_pair's_order": {"agree": 5, "disagree": 0, "too_close_to_tell": 1}, "mean_difference": -25.0, "mean_absolute_difference_as_percent_of_the_mean_size": 9.3, "mean_absolute_difference_in_changes_between_members_as_percent_of_their_mean_size": 104.4}, "one-shot HSE06 against r²SCAN+rVV10": {"on_each_member's_sign": {"agree": 4, "disagree": 0}, "on_each_pair's_order": {"agree": 4, "disagree": 0, "too_close_to_tell": 2}, "mean_difference": -74.2, "mean_absolute_difference_as_percent_of_the_mean_size": 27.5, "mean_absolute_difference_in_changes_between_members_as_percent_of_their_mean_size": 19.7}, "HSE06 against r²SCAN+rVV10": {"on_each_member's_sign": {"agree": 4, "disagree": 0}, "on_each_pair's_order": {"agree": 4, "disagree": 0, "too_close_to_tell": 2}, "mean_difference": -73.7, "mean_absolute_difference_as_percent_of_the_mean_size": 27.3, "mean_absolute_difference_in_changes_between_members_as_percent_of_their_mean_size": 18.5}}}, {"quantity": "the film's gap, in eV", "methods_and_checks": ["Single points, in VASP unless another code is named, on r²SCAN+rVV10 structures that the learned potential PET-MAD searched, at 0 K with static nuclei. One-shot HSE06 is HSE06's energy and levels on r²SCAN+rVV10's orbitals, without self-consistency. The crystals' ionisation energies in HSE06, one-shot or self-consistent, against 9 from photoemission on oxides and GaN: 7% off on average (our mark is 10%), and 3 are too large in size; the changes between them are 71% off (mark 50%), and 24 of 27 go the right way. This missed our marks. A search with twice the effort, from another seed, found a lower form, by over 0.02 J/m², in 0 of 40 bare films that keep their phase. The largest gain was 0.00 J/m², or 0% of their mean surface energy. The records give the forms so found, but a film with no such start may have missed as much. One-shot gaps are wider than self-consistent ones by 10% in TiO2, 32% in CeO2, and within 5% of them in our other compounds that had both."], "members": [{"member": "at -2% biaxial strain", "r²SCAN+rVV10": 3.94, "one-shot HSE06": 4.84, "HSE06": 4.76}, {"member": "at its crystal's own lattice", "r²SCAN+rVV10": 3.88, "one-shot HSE06": 4.76, "HSE06": 4.67}, {"member": "at +2% biaxial strain", "r²SCAN+rVV10": 3.83, "one-shot HSE06": 4.69, "HSE06": 4.58}, {"member": "with its lattice free", "r²SCAN+rVV10": 3.93, "one-shot HSE06": 4.83, "HSE06": 4.73}], "agreement": {"margin": 0.05, "all methods": {"on_each_member's_sign": {"agree": 4, "disagree": 0}, "on_each_pair's_order": {"agree": 3, "disagree": 0, "too_close_to_tell": 3}}, "one-shot HSE06 against r²SCAN+rVV10": {"on_each_member's_sign": {"agree": 4, "disagree": 0}, "on_each_pair's_order": {"agree": 3, "disagree": 0, "too_close_to_tell": 3}, "mean_difference": 0.885, "mean_absolute_difference_as_percent_of_the_mean_size": 22.7, "mean_absolute_difference_in_changes_between_members_as_percent_of_their_mean_size": 36.8}, "HSE06 against r²SCAN+rVV10": {"on_each_member's_sign": {"agree": 4, "disagree": 0}, "on_each_pair's_order": {"agree": 3, "disagree": 0, "too_close_to_tell": 3}, "mean_difference": 0.79, "mean_absolute_difference_as_percent_of_the_mean_size": 20.3, "mean_absolute_difference_in_changes_between_members_as_percent_of_their_mean_size": 57.9}}}, {"quantity": "the crystal's ionisation energy through the film's faces, as their mean, in eV", "methods_and_checks": ["Single points, in VASP unless another code is named, on r²SCAN+rVV10 structures that the learned potential PET-MAD searched, at 0 K with static nuclei. One-shot HSE06 is HSE06's energy and levels on r²SCAN+rVV10's orbitals, without self-consistency. The crystals' ionisation energies in HSE06, one-shot or self-consistent, against 9 from photoemission on oxides and GaN: 7% off on average (our mark is 10%), and 3 are too large in size; the changes between them are 71% off (mark 50%), and 24 of 27 go the right way. This missed our marks. A search with twice the effort, from another seed, found a lower form, by over 0.02 J/m², in 0 of 40 bare films that keep their phase. The largest gain was 0.00 J/m², or 0% of their mean surface energy. The records give the forms so found, but a film with no such start may have missed as much. One-shot gaps are wider than self-consistent ones by 10% in TiO2, 32% in CeO2, and within 5% of them in our other compounds that had both."], "members": [{"member": "at -2% biaxial strain", "r²SCAN+rVV10": 5.39, "one-shot HSE06": 6.1, "HSE06": 6.0}, {"member": "at its crystal's own lattice", "r²SCAN+rVV10": 5.26, "one-shot HSE06": 5.97, "HSE06": 5.87}, {"member": "at +2% biaxial strain", "r²SCAN+rVV10": 5.12, "one-shot HSE06": 5.79, "HSE06": 5.71}, {"member": "with its lattice free", "r²SCAN+rVV10": 5.33, "one-shot HSE06": 6.05, "HSE06": 5.95}], "agreement": {"margin": 0.05, "all methods": {"on_each_member's_sign": {"agree": 4, "disagree": 0}, "on_each_pair's_order": {"agree": 5, "disagree": 0, "too_close_to_tell": 1}}, "one-shot HSE06 against r²SCAN+rVV10": {"on_each_member's_sign": {"agree": 4, "disagree": 0}, "on_each_pair's_order": {"agree": 5, "disagree": 0, "too_close_to_tell": 1}, "mean_difference": 0.702, "mean_absolute_difference_as_percent_of_the_mean_size": 13.3, "mean_absolute_difference_in_changes_between_members_as_percent_of_their_mean_size": 17.0}, "HSE06 against r²SCAN+rVV10": {"on_each_member's_sign": {"agree": 4, "disagree": 0}, "on_each_pair's_order": {"agree": 5, "disagree": 0, "too_close_to_tell": 1}, "mean_difference": 0.608, "mean_absolute_difference_as_percent_of_the_mean_size": 11.5, "mean_absolute_difference_in_changes_between_members_as_percent_of_their_mean_size": 10.2}}}, {"quantity": "the mean surface stress, in N/m", "methods_and_checks": ["Single points, in VASP unless another code is named, on r²SCAN+rVV10 structures that the learned potential PET-MAD searched, at 0 K with static nuclei. One-shot HSE06 is HSE06's energy and levels on r²SCAN+rVV10's orbitals, without self-consistency. It hasn't been checked against measurements. A search with twice the effort, from another seed, found a lower form, by over 0.02 J/m², in 0 of 40 bare films that keep their phase. The largest gain was 0.00 J/m², or 0% of their mean surface energy. The records give the forms so found, but a film with no such start may have missed as much."], "members": [{"member": "at -2% biaxial strain", "r²SCAN+rVV10": 1.52}, {"member": "at its crystal's own lattice", "r²SCAN+rVV10": 1.55}, {"member": "at +2% biaxial strain", "r²SCAN+rVV10": 1.66}]}]}